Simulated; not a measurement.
{"formula": "K3BAs2", "space_group": "C2/c", "property": "spin–orbit splittings at the band edges", "method": {"name": "r²SCAN with spin–orbit coupling", "program": "dft", "known_error": "In our tests on 11 semiconductors with no atom heavier than tellurium, r²SCAN's split-off energies were typically 5% under the measured ones (in Carrier and Wei, arXiv:cond-mat/0403409), while its gaps are usually too narrow, and its spin splittings have had only one test against measurement (Sakano et al., arXiv:1205.3005)."}, "notes": ["The bands, and so the gap, were made self-consistent with spin–orbit coupling, with no atom moved.", "The crystal has an inversion, which with time reversal keeps every level twofold, so no band's spins are split.", "Coordinates of k are in the reciprocal axes of the conventional cell.", "The remaining notes are on the crystal's structure and ground state.", "The gap in r²SCAN+rVV10 is typically 20 to 30% too narrow, by our tests."], "values": {"r²SCAN_gap_without_the_coupling_eV": 1.86, "r²SCAN_gap_with_the_coupling_eV": 1.81, "valence_top_at": "zone-boundary point k = (0, 1, 0)", "conduction_bottom_at": "near k = (0.59, 0.01, −0.45)", "valence_spin_splitting_meV": 0, "valence_spin_splitting_coefficient_α_eV_Å": 0, "conduction_spin_splitting_meV": 0, "conduction_spin_splitting_coefficient_α_eV_Å": 0}, "structure": {"cell": {"a": 9.483, "b": 8.987, "c": 9.194, "beta": 111.88}, "sites": [["K", "4e", 0, 0.1475, 0.25], ["K", "8f", 0.2025, 0.4467, 0.982], ["B", "4e", 0, 0.7838, 0.25], ["As", "8f", 0.1324, 0.2214, 0.6424]], "relaxed_in": "r²SCAN+rVV10", "starting_structure": "a calculated one from the Materials Project"}, "ground_state": {"method": "r²SCAN+rVV10", "program": "dft", "energy_above_hull_meV_per_atom": 0, "magnetic_order": "none"}, "notes_on_the_results": {"notes": ["Without the coupling, neither edge is a threefold level that lies clear of the other bands, so no split-off energy is given."]}, "run_times": {"this_property": ["r²SCAN single point, 2 runs (12 atoms): 8 s (32 k-points) and 21 s (128 k-points) on 4 vCPUs (AMD EPYC).", "r²SCAN single point with band energies (12 atoms, 32 k-points, bands at 72 k-points): 10 s on 16 vCPUs (AMD EPYC).", "r²SCAN single point with band energies, 2 runs (12 atoms, 32 k-points): 11 s (bands at 15 k-points) and 15 s (bands at 21 k-points) on 4 vCPUs (AMD EPYC).", "r²SCAN+SOC single point with band energies (12 atoms, 32 k-points, with a search for the band edges over many further k-points): 22 s on 16 vCPUs (AMD EPYC).", "Together these used 12 vCPU-minutes."]}}